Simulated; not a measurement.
{"formula": "CoC2N4H2", "space_group": "Pnnm", "property": "infrared spectrum", "method": {"name": "r²SCAN, from the harmonic vibrations at Γ and the Born charges, with those charges from Berry phases, and with the electronic permittivity in HSE06", "program": "dft", "known_error": "In our tests of r²SCAN on 200 measured infrared and Raman lines of 41 crystals, half of the frequencies were within 1.6% and nine in ten within 7%, soft ones worst, but no intensity was compared with a measurement; none of those tests was on a magnet."}, "notes": ["In our tests HSE06's electronic permittivity was 5% below the measured one in MnO, and 7 to 25% below PBEsol+U's in four oxides.", "By symmetry, the optical modes are 8Ag + 8B1g + 4B2g + 4B3g, seen in Raman spectra alone; 4B1u + 9B2u + 9B3u, seen in infrared spectra alone; and 5Au, seen in neither.", "Only a few kinds of bond are examined in naming a mode's motion, so it may also stretch others.", "The lines are at their harmonic, transverse frequencies. Stability away from Γ wasn't calculated. Intensities are areas, averaged over directions and for a mole of the formula as it's written. A relative one has the largest as 100, and is null where symmetry forbids the line. Brackets give the direction of the field that is absorbed. Only the main shares of the kinetic energy are given.", "Harmonic stretches of bonds to H lie several per cent above the real ones.", "The remaining notes are on the crystal's structure and ground state.", "r²SCAN can choose the wrong magnetic order, or give one to a crystal that really has none."], "caution": "The crystal's structure or ground state is in some doubt; see the notes after the results.", "structure": {"cell": {"a": 6.581, "b": 8.629, "c": 3.261}, "sites": [["Co", "2a", 0, 0, 0], ["C", "4g", 0.1692, 0.3457, 0], ["N", "4g", 0.0766, 0.2299, 0], ["N", "4g", 0.2823, 0.469, 0], ["H", "4g", 0.1994, 0.5688, 0]], "relaxed_in": "r²SCAN", "starting_structure": "a calculated one from the Materials Project"}, "values": {"infrared_active_lines": 22, "strongest_line_cm-1": 2247, "its_intensity_km_per_mol": 1399, "total_intensity_km_per_mol": 4504, "highest_polar_longitudinal_frequency_cm-1": 3459, "lines": [{"frequency_cm-1": 56, "symmetry": "Au", "relative_intensity": null, "raman_active": false, "kinetic_energy": "Co 59%, N 39%"}, {"frequency_cm-1": 137, "symmetry": "B2u (∥ b)", "relative_intensity": 0, "raman_active": false, "kinetic_energy": "Co 66%, N 23%"}, {"frequency_cm-1": 138, "symmetry": "B3g", "relative_intensity": null, "raman_active": true, "kinetic_energy": "N 73%, C 27%", "motion": "shifts CHN₂ groups"}, {"frequency_cm-1": 149, "symmetry": "B2g", "relative_intensity": null, "raman_active": true, "kinetic_energy": "N 74%, C 26%", "motion": "shifts CHN₂ groups"}, {"frequency_cm-1": 166, "symmetry": "B3u (∥ a)", "relative_intensity": 3, "raman_active": false, "kinetic_energy": "Co 57%, N 35%"}, {"frequency_cm-1": 168, "symmetry": "B1g", "relative_intensity": null, "raman_active": true, "kinetic_energy": "N 87%"}, {"frequency_cm-1": 170, "symmetry": "Ag", "relative_intensity": null, "raman_active": true, "kinetic_energy": "N 73%, C 26%", "motion": "shifts CHN₂ groups"}, {"frequency_cm-1": 185, "symmetry": "B1u (∥ c)", "relative_intensity": 13, "raman_active": false, "kinetic_energy": "Co 54%, N 33%"}, {"frequency_cm-1": 189, "symmetry": "B2g", "relative_intensity": null, "raman_active": true, "kinetic_energy": "N 94%", "motion": "turns CHN₂ groups"}, {"frequency_cm-1": 190, "symmetry": "Au", "relative_intensity": null, "raman_active": false, "kinetic_energy": "N 71%, C 25%", "motion": "shifts CHN₂ groups"}, {"frequency_cm-1": 200, "symmetry": "B3g", "relative_intensity": null, "raman_active": true, "kinetic_energy": "N 94%", "motion": "turns CHN₂ groups"}, {"frequency_cm-1": 207, "symmetry": "B2u (∥ b)", "relative_intensity": 0, "raman_active": false, "kinetic_energy": "N 61%, C 24%, Co 16%", "motion": "shifts CHN₂ groups"}, {"frequency_cm-1": 227, "symmetry": "Au", "relative_intensity": null, "raman_active": false, "kinetic_energy": "N 56%, Co 37%", "motion": "stretches Co–N"}, {"frequency_cm-1": 249, "symmetry": "Ag", "relative_intensity": null, "raman_active": true, "kinetic_energy": "N 69%, C 28%", "motion": "shifts CHN₂ groups"}, {"frequency_cm-1": 252, "symmetry": "B1u (∥ c)", "relative_intensity": 4, "raman_active": false, "kinetic_energy": "N 95%", "motion": "turns CHN₂ groups"}, {"frequency_cm-1": 255, "symmetry": "B1g", "relative_intensity": null, "raman_active": true, "kinetic_energy": "N 59%, C 38%", "motion": "shifts CHN₂ groups"}, {"frequency_cm-1": 260, "symmetry": "B3u (∥ a)", "relative_intensity": 6, "raman_active": false, "kinetic_energy": "Co 70%, N 23%"}, {"frequency_cm-1": 285, "symmetry": "B3u (∥ a)", "relative_intensity": 0, "raman_active": false, "kinetic_energy": "N 71%, C 20%"}, {"frequency_cm-1": 306, "symmetry": "B2u (∥ b)", "relative_intensity": 2, "raman_active": false, "kinetic_energy": "Co 51%, N 32%", "motion": "stretches Co–N"}, {"frequency_cm-1": 321, "symmetry": "Ag", "relative_intensity": null, "raman_active": true, "kinetic_energy": "N 84%", "motion": "turns CHN₂ groups"}, {"frequency_cm-1": 329, "symmetry": "B3u (∥ a)", "relative_intensity": 2, "raman_active": false, "kinetic_energy": "N 55%, Co 25%, C 17%", "motion": "shifts CHN₂ groups"}, {"frequency_cm-1": 339, "symmetry": "B2u (∥ b)", "relative_intensity": 6, "raman_active": false, "kinetic_energy": "N 67%, Co 23%", "motion": "turns CHN₂ groups"}, {"frequency_cm-1": 359, "symmetry": "B1g", "relative_intensity": null, "raman_active": true, "kinetic_energy": "N 75%, C 20%", "motion": "shifts CHN₂ groups"}, {"frequency_cm-1": 515, "symmetry": "B3g", "relative_intensity": null, "raman_active": true, "kinetic_energy": "H 44%, C 35%, N 21%", "motion": "turns CHN₂ groups"}, {"frequency_cm-1": 519, "symmetry": "B2g", "relative_intensity": null, "raman_active": true, "kinetic_energy": "H 42%, C 36%, N 22%", "motion": "turns CHN₂ groups"}, {"frequency_cm-1": 531, "symmetry": "Au", "relative_intensity": null, "raman_active": false, "kinetic_energy": "C 41%, H 35%, N 24%"}, {"frequency_cm-1": 537, "symmetry": "B1u (∥ c)", "relative_intensity": 19, "raman_active": false, "kinetic_energy": "C 50%, N 27%, H 22%", "motion": "bends CHN₂ groups"}, {"frequency_cm-1": 560, "symmetry": "Ag", "relative_intensity": null, "raman_active": true, "kinetic_energy": "C 56%, N 30%", "motion": "bends CHN₂ groups"}, {"frequency_cm-1": 569, "symmetry": "B1g", "relative_intensity": null, "raman_active": true, "kinetic_energy": "C 53%, N 34%", "motion": "bends CHN₂ groups"}, {"frequency_cm-1": 588, "symmetry": "B3u (∥ a)", "relative_intensity": 0, "raman_active": false, "kinetic_energy": "C 54%, N 33%", "motion": "bends CHN₂ groups"}, {"frequency_cm-1": 593, "symmetry": "B2u (∥ b)", "relative_intensity": 3, "raman_active": false, "kinetic_energy": "C 51%, N 34%", "motion": "bends CHN₂ groups"}, {"frequency_cm-1": 613, "symmetry": "B3g", "relative_intensity": null, "raman_active": true, "kinetic_energy": "H 54%, C 34%", "motion": "bends CHN₂ groups"}, {"frequency_cm-1": 614, "symmetry": "B2g", "relative_intensity": null, "raman_active": true, "kinetic_energy": "H 57%, C 33%"}, {"frequency_cm-1": 625, "symmetry": "Au", "relative_intensity": null, "raman_active": false, "kinetic_energy": "H 63%, C 27%"}, {"frequency_cm-1": 641, "symmetry": "B1u (∥ c)", "relative_intensity": 8, "raman_active": false, "kinetic_energy": "H 75%, C 19%", "motion": "turns CHN₂ groups"}, {"frequency_cm-1": 1177, "symmetry": "B2u (∥ b)", "relative_intensity": 41, "raman_active": false, "kinetic_energy": "N 63%, H 29%", "motion": "stretches C–N"}, {"frequency_cm-1": 1181, "symmetry": "B3u (∥ a)", "relative_intensity": 1, "raman_active": false, "kinetic_energy": "N 71%, H 23%", "motion": "stretches C–N"}, {"frequency_cm-1": 1183, "symmetry": "Ag", "relative_intensity": null, "raman_active": true, "kinetic_energy": "N 70%, H 23%", "motion": "stretches C–N"}, {"frequency_cm-1": 1197, "symmetry": "B1g", "relative_intensity": null, "raman_active": true, "kinetic_energy": "N 89%", "motion": "stretches C–N"}, {"frequency_cm-1": 1203, "symmetry": "B2u (∥ b)", "relative_intensity": 0, "raman_active": false, "kinetic_energy": "H 55%, N 39%", "motion": "bends CHN₂ groups"}, {"frequency_cm-1": 1204, "symmetry": "B3u (∥ a)", "relative_intensity": 17, "raman_active": false, "kinetic_energy": "H 62%, N 32%", "motion": "bends CHN₂ groups"}, {"frequency_cm-1": 1215, "symmetry": "Ag", "relative_intensity": null, "raman_active": true, "kinetic_energy": "H 61%, N 33%", "motion": "bends CHN₂ groups"}, {"frequency_cm-1": 1224, "symmetry": "B1g", "relative_intensity": null, "raman_active": true, "kinetic_energy": "H 79%", "motion": "bends CHN₂ groups"}, {"frequency_cm-1": 2235, "symmetry": "Ag", "relative_intensity": null, "raman_active": true, "kinetic_energy": "C 65%, N 34%", "motion": "stretches C–N"}, {"frequency_cm-1": 2247, "symmetry": "B2u (∥ b)", "relative_intensity": 100, "raman_active": false, "kinetic_energy": "C 65%, N 34%", "motion": "stretches C–N"}, {"frequency_cm-1": 2271, "symmetry": "B3u (∥ a)", "relative_intensity": 53, "raman_active": false, "kinetic_energy": "C 65%, N 35%", "motion": "stretches C–N"}, {"frequency_cm-1": 2274, "symmetry": "B1g", "relative_intensity": null, "raman_active": true, "kinetic_energy": "C 65%, N 35%", "motion": "stretches C–N"}, {"frequency_cm-1": 3450, "symmetry": "B2u (∥ b)", "relative_intensity": 28, "raman_active": false, "kinetic_energy": "H 93%", "motion": "stretches N–H"}, {"frequency_cm-1": 3450, "symmetry": "B1g", "relative_intensity": null, "raman_active": true, "kinetic_energy": "H 93%", "motion": "stretches N–H"}, {"frequency_cm-1": 3450, "symmetry": "Ag", "relative_intensity": null, "raman_active": true, "kinetic_energy": "H 93%", "motion": "stretches N–H"}, {"frequency_cm-1": 3455, "symmetry": "B3u (∥ a)", "relative_intensity": 13, "raman_active": false, "kinetic_energy": "H 93%", "motion": "stretches N–H"}]}, "ground_state": {"method": "r²SCAN", "program": "dft", "energy_above_hull_meV_per_atom": 173, "magnetic_order": "ferromagnetic"}, "notes_on_the_results": {"notes": ["The Born charges, as means over directions and each element's atoms, are 2.05 for Co, 1.06 for C, −1.24 for N and 0.39 for H. A line's dipole needn't follow from the mean Born charges, since their principal values run from 1.46 to 2.44 for Co, from 0.04 to 3.03 for C and from −2.63 to −0.47 for N.", "The remaining notes are on the crystal's structure and ground state.", "Without a U, the gap in r²SCAN of a compound with moments on an open d shell can be several times too narrow."]}, "run_times": {"this_property": ["r²SCAN finite-difference Γ-point phonons with their ground state (18 atoms, 120 k-points, spin-polarised): 2.3 min on 16 vCPUs (AMD EPYC).", "r²SCAN single point with Berry-phase polarisation, 19 runs (18 atoms, 360 k-points, spin-polarised): 10 to 89 s each on 16 vCPUs, summing to 12 min.", "HSE06 single point (18 atoms, 48 k-points, spin-polarised): 30 s on 16 vCPUs (Intel Xeon).", "HSE06 DFPT permittivity and Born charges with their ground state (18 atoms, 48 k-points, further k-points of its own for the field's response, spin-polarised): 1.7 min on 32 vCPUs (AMD EPYC).", "Together these used 4.8 vCPU-hours."]}}